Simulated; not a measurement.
{"formula": "InHS", "space_group": "C2/m", "property": "refractive index and optical absorption", "method": {"name": "r²SCAN+rVV10 by independent particles, moved to HSE06's gap, without excitons, local fields, phonons or spin–orbit coupling", "program": "dft", "known_error": "In our tests on 54 crystals with direct gaps over 1.2 eV, it missed the refractive index measured below the gap by 3% on average, while Abbe numbers were about a quarter too high, and absorption near the edge was often only half the measured."}, "notes": ["Local fields would lower the index and the absorption most for light polarised perpendicular to its layers. In our tests on four layered semiconductors, that index less the one within the layers was 0.2 to 0.6 too high, so a large birefringence may be half the real one, and a small one many times too small or of the wrong sign.", "The onsets share the error of HSE06's gap. In our tests on 150 semiconductors to which it gave 1 to 4 eV, HSE06 missed the measured gap by 0.3 eV on average, and was up to about 1 eV too narrow in ionic ones.", "The remaining notes are on the crystal's structure and ground state.", "The gap in r²SCAN+rVV10 is typically 20 to 30% too narrow, by our tests."], "structure": {"cell": {"a": 6.697, "b": 3.865, "c": 10.391, "beta": 90.94}, "sites": [["In", "4i", 0.0032, 0, 0.1342], ["H", "4i", 0.0551, 0, 0.5053], ["S", "4i", 0.3271, 0, 0.7528]], "relaxed_in": "r²SCAN+rVV10", "starting_structure": "a calculated one from the Open Quantum Materials Database"}, "values": {"refractive_index_at_long_wavelengths": 2.27, "electronic_permittivity": 5.17, "refractive_index_at_589_nm": 2.43, "refractive_index_at_589_nm_by_polarisation": {"along b": 2.39, "at 4° from a": 2.41, "nearly perpendicular to the ab plane": 2.5}, "birefringence_at_long_wavelengths": 0.035, "birefringence_at_589_nm": 0.108, "abbe_number": null, "onset_of_direct_absorption_at_1_per_μm_eV": 2.65, "onset_above_band_gap_eV": 0.1, "onset_of_direct_absorption_at_10_per_μm_eV": 3.58, "direct_absorption_at_589_nm_per_μm": 0, "efficiency_of_an_ideal_solar_cell_0.5_μm_thick_by_direct_absorption_percent": 9.3}, "ground_state": {"method": "r²SCAN+rVV10", "program": "dft", "energy_above_hull_meV_per_atom": 26, "magnetic_order": "none"}, "notes_on_the_results": {"notes": ["Every transition is moved up by 0.49 eV, which makes the least direct gap 2.55 eV, as in HSE06. That is also its band gap.", "The transition across r²SCAN+rVV10's least direct gap, at Γ, is allowed: its Kane energy 2|p|²/m is 1.17 eV, as a mean over polarisations.", "Some polarisation reaches 1 per μm at 2.57 eV, and at 3.48 eV all of them do, a spread of 0.92 eV. The first polarisation lies along c and the last along a, 89° apart.", "Up to 10 eV, the mean ε₂, smoothed by 0.1 eV, has 5 peaks, of which the lowest in energy and the most prominent are 4.7 at 3.9 eV, 7.4 at 4.4 eV, 10 at 5.5 eV and 9.7 at 6.6 eV.", "The mean index rises by 0.1750 from 656 to 486 nm, for an Abbe number of 8.2, which doesn't count, since the crystal absorbs at or near those wavelengths.", "Sunlight (AM1.5G) offers 5.7 mA/cm² above the band gap of 2.55 eV, of which a film 500 nm thick on a mirror, with no reflection at its front, absorbs 4.5. With only the radiative loss of a perfect absorber with that gap, a film's efficiency would be 9.3%.", "The remaining notes are on the crystal's structure and ground state.", "The crystal's relaxation began in space group P-1 with 6 atoms in the primitive cell, and ended within 0.03 Å of the higher symmetry of space group C2/m."]}, "run_times": {"this_property": ["HSE06 single point with band energies (6 atoms, 72 k-points, bands at 4 k-points): 16 s on 16 vCPUs (Intel Xeon).", "r²SCAN+rVV10 single point with independent-particle optics (6 atoms, 140 k-points, 46 bands, k·p interpolation between the k-points): 51 s on 4 vCPUs (Intel Xeon).", "r²SCAN+rVV10 single point with independent-particle optics (6 atoms, 140 k-points, 1 k-point for the optics, 11 empty bands): 22 s on 4 vCPUs (Intel Xeon).", "Together these used 9.1 vCPU-minutes."]}}